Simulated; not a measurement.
{"formula": "Mg2CdO3", "space_group": "P-3m1", "property": "point defect", "of": {"defect": "Li on Cd's site"}, "method": {"name": "DD-RSH-CAM supercell at one k-point, with the atoms held where r²SCAN left them after a search in PBEsol, and corrected for its size", "program": "VASP 6.6.1, with our DFT code for the band gap and the permittivities, and pydefect 0.10.1 for the correction", "known_error": "Four deep acceptors' levels were 0.4 to 1.2 eV deeper than measured."}, "notes": ["Charges from +3 to −1 were calculated, in a supercell of 72 atoms whose images lie 9.9 Å apart. There, at one mean-value k-point, away from Γ, VASP relaxed 14 defect structures with PBEsol, and then, with r²SCAN, the best at each charge that the defect held. A relaxation stops, often at its first step in the second functional, once it is predicted to gain under 4 meV more in the first or 8 meV in the second, and that gain is counted. One that runs out of steps may have up to 50 meV left. The size correction (after Kumagai and Oba) uses a static permittivity of 12.3 to 13.3 by axis.", "This Li has no valence electron left to give once the defect's charge is −1, so at +1 the further holes are on the host's atoms. Only the nearest neighbours are listed, so longer bonds may be left out.", "In our tests on nine oxides of Zn, Cd or main-group metals, DD-RSH-CAM's gap was always wider than the measured one, by 0.7 eV on average. So this gap may be too wide, and levels may lie nearer one edge or both than is given.", "The remaining notes are on the crystal's structure and ground state.", "The gap in r²SCAN is typically 20 to 30% too narrow, by our tests."], "caution": "Some of these results are doubtful; see the notes after them.", "values": {"host_band_gap_eV": 5.0, "stable_charges": [1, -1], "transition_levels": [{"charges": "+1/-1", "above_valence_band_eV": 1.54, "below_conduction_band_eV": 3.45}]}, "structure": {"cell": {"a": 3.08, "c": 7.702}, "sites": [["Mg", "2d", "1/3", "2/3", 0.344], ["Cd", "1a", 0, 0, 0], ["O", "1b", 0, 0, 0.5], ["O", "2d", "1/3", "2/3", 0.8055]], "relaxed_in": "r²SCAN", "starting_structure": "a calculated one from the Open Quantum Materials Database"}, "ground_state": {"method": "r²SCAN", "program": "our DFT code", "energy_above_hull_meV_per_atom": 53, "magnetic_order": "none"}, "notes_on_the_results": {"notes": ["VASP then ran DD-RSH-CAM on three of the defect's structures and on the perfect cell, with the atoms held. Those are the states that were stable in r²SCAN or might become so, and the hybrid hasn't tested any other charge. The valence-band top is the perfect cell's highest level, moved by r²SCAN's step from its k-point to the true top, and the gap of 5.0 eV is DD-RSH-CAM's by our DFT code. DD-RSH-CAM's share of exact exchange falls from 100% at short range to 26% at long range, which is the inverse of the crystal's electronic permittivity, and is half way between at 0.3 Å.", "As the Fermi level rises through the gap, the defect's charge goes from +1 to −1. (+1/−1) lies 1.54 eV above the valence-band top and 3.45 eV below the conduction-band bottom. It takes more than one electron at once (negative U), and there the charge 0 lies 0.49 eV higher.", "Counting from the valence-band top, the study from r²SCAN's energies, in HSE06's gap of 3.6 eV, has (+1/0) unsettled at 0.35 eV; (0/−1) at 0.68 eV. That puts (0/−1) 2.97 eV below HSE06's conduction-band bottom. That study's energy at a charge of 0 isn't plain r²SCAN's, whose self-interaction tends to spread a carrier. The trapped hole's energy is taken from its orbital, as calculated in the same structure without that carrier.", "At a charge of −1, it has 6 O at 2.28 to 2.34 Å, where Cd had 6 O at 2.32 Å. At a charge of +1, it has 5 O at 2.04 Å, where Cd had 6 O at 2.32 Å (of which 1 O is now 2.81 Å away), and lies 0.5 Å off the site, and 2 O atoms have moved 0.8 Å towards the defect's site, and two O have formed a bond of 1.57 Å.", "At a charge of +1, DD-RSH-CAM leaves a force of 1.6 eV/Å, net of any in the perfect cell, on an atom, so that state might gain up to some tenths of an eV by relaxing. With self-interaction taken out, the study in r²SCAN traps a hole 0.68 eV from the valence-band top, at a charge of 0. Methods can differ by half an eV or more on such a carrier, even on one structure."]}, "run_times": {"this_property": ["Our DFT code, r²SCAN DFPT permittivity and Born charges with their ground state (6 atoms, 243 k-points, further k-points of its own for the field's response): 16 s on 4 vCPUs (AMD EPYC).", "Our DFT code, RPA@r²SCAN dielectric matrix at one q-point with its ground state (6 atoms, 9 k-points, 568 empty bands, 150 eV screening cutoff): 6 s on 4 vCPUs (Intel Xeon).", "Our DFT code, DD-RSH-CAM single point (6 atoms, 144 k-points): 16 s on 16 vCPUs (Intel Xeon).", "Our DFT code, DD-RSH-CAM's screened stand-in single point with band energies (6 atoms, 144 k-points, bands at 3 k-points): 24 s on 16 vCPUs (Intel Xeon).", "Our DFT code, r²SCAN single point (6 atoms, 144 k-points): 4 s on 4 vCPUs (Intel Xeon 6975P-C).", "Our DFT code, HSE06 single point with band energies (6 atoms, 144 k-points, bands at 3 k-points): 22 s on 16 vCPUs (Intel Xeon).", "Our DFT code, r²SCAN single point with band energies (6 atoms, 400 k-points, bands at 4 k-points): 8 s on 4 vCPUs (Intel Xeon).", "Our DFT code, r²SCAN DFPT Γ-point phonons, permittivity and Born charges with their ground state (6 atoms, 243 k-points, further k-points of its own for the field's response): 14 s on 16 vCPUs (AMD EPYC).", "pydefect, finite-size charge corrections, 21 runs: 2 to 3 s each on 4 vCPUs, summing to 45 s.", "Its runs, timed or not, include those on the perfect crystal, and the semilocal search for the defect's structures."]}}